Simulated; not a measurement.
{"molecule": "Ti(NMe2)3", "what": "How tris(dimethylamido)titanium ionises, takes up an electron and breaks into ions, in the gas", "formula": "C6H18N3Ti", "ligands": {"NMe2": "dimethylamido"}, "about": "Each species is calculated as one molecule in vacuum, in its lowest form found. Molecules are chosen to fill series, and some have never been made.", "series": ["The ions of M(NMe2)3, in the gas", "The ions of Ti(NMe2)2X, in the gas", "The ions of TiX3, in the gas", "The ions of TiF₃₋ₙ(NMe2)ₙ, in the gas", "The ions of TiCl₃₋ₙ(NMe2)ₙ, in the gas", "The ions of Ti(NH2)₃₋ₙ(NMe2)ₙ, in the gas", "The ions of Ti(NMe2)ₙ, in the gas", "The ions of Ti(NMe2)₃₋ₙ(OH)ₙ, in the gas", "Ions by the loss of NMe2 from M(NMe2)3, in the gas", "Ions by the loss of NMe2 from Ti(NMe2)2X, in the gas", "Ions by the loss of X from Ti(NMe2)2X, in the gas", "Ions by the loss of X from TiX3, in the gas", "Ions by the loss of NMe2 from TiF₃₋ₙ(NMe2)ₙ, in the gas", "Ions by the loss of NMe2 from TiCl₃₋ₙ(NMe2)ₙ, in the gas", "Ions by the loss of NMe2 from Ti(NH2)₃₋ₙ(NMe2)ₙ, in the gas", "Ions by the loss of NMe2 from Ti(NMe2)ₙ, in the gas", "Ions by the loss of NMe2 from Ti(NMe2)₃₋ₙ(OH)ₙ, in the gas"], "method": {"program": "PySCF 2.15.1, with density fitting. Our own code converges most of its orbitals, by direct minimisation, moves the atoms, and does some of its sums in a faster order.", "structures": "Relaxed in ωB97X-D3(BJ) and def2-TZVP (def2-SVP on C and H past 12 atoms), with core potentials beyond Kr, and with diffuse s and p functions for an anion. Differences of its forces gave the harmonic vibrations. Hirshfeld's charges and spins rest on spherical, spin-restricted Hartree–Fock atoms in their ground configurations, with fractional fillings.", "search": "A neutral's shapes, conformers and spins were searched with the learned potential OrbMol-v2, and then with DFT. Each ion was relaxed in its likely spins, first in def2-SVP, from the neutral's structure, from forms that the potential proposed and, with up to 8 atoms, from stretched and bent ones. NMe2⁺ also started with a hydrogen moved on to the radical's N, O or S. An ion is given in the lowest form that any start reached, even if its bonds changed. Other isomers weren't searched for, and may lie lower.", "energies": "Differences of single points on those structures, with all electrons and scalar relativity (X2C), in x2c-TZVPPall with diffuse s, p and d functions (on H, x2c-TZVPall with a diffuse s). Each electronic state is the lowest found in ωB97X-D3(BJ), and the other methods start from it. Open shells are unrestricted, and so is a singlet where that was found to lower it. The main method is ωB97M-V, whose VV10 term is added after convergence, and B2GP-PLYP is a double hybrid. Each species has the spin that is lowest in ωB97M-V, unless all three other functionals put another lower. PBE0, and r²SCAN more so, tend to spread a hole or an extra electron too widely, which makes such ions too stable. An anion counts only if it holds its electron, in ωB97M-V and at its own structure, since the energy of one that doesn't depends on the basis.", "shared_terms": "Every method's value includes the same spin–orbit shift, from two-component X2C with Boettger's screening, in a split-valence basis, with 30% exact and 70% non-collinear Slater exchange, whose spin part is scaled where a transition metal's spin would otherwise change. In tests that scaling itself lowered a state by up to 0.14 eV (2% of an ionisation energy), and which states had it isn't recorded. The shift can also miss much of a degenerate level's lowering, which matters most in small radicals of heavy metals. Adiabatic values and thresholds are for 0 K, with the same unscaled zero-point energies. Vertical ones have none. An affinity is positive where the anion lies below the neutral.", "neutrals_whose_search_was_refined_in_PBE0-D3(BJ)_in_dft": ["Ti(NMe2)3", "Ti(NMe2)2", "NMe2"]}, "checks_against_measurements": ["On 24 measured vertical ionisation energies of transition metals' compounds (d⁰ and d¹⁰ halides and oxides, metallocenes and two carbonyls), ωB97M-V is off by a mean of 0.22 eV (2.3%), which passes the limit of 5% that was set beforehand, as do its trends. It had no case like this one, so this counts as unchecked.", "On 23 measured adiabatic ionisation energies of transition metals' compounds (small oxides, carbonyls, Cp compounds and three monofluorides), ωB97M-V is off by a mean of 0.22 eV (2.9%), which passes the limit of 5% that was set beforehand, as do its trends. It had no case like this one, so this counts as unchecked.", "On 36 measured adiabatic electron affinities of transition metals' compounds (mostly oxides and carbonyls, with only two halides), ωB97M-V is off by a mean of 0.20 eV (9.8%), which passes the limit of 12% that was set beforehand, as do its trends. It had no case like this one, so this counts as unchecked.", "On 14 measured vertical detachment energies (two thirds of them of metal halides' closed-shell anions), ωB97M-V is off by a mean of 0.13 eV (2.7%), but that is too few to judge. It gave no value for 1 more. Its mean signed error is -2.0%, and its largest is 0.22 eV. Its differences between related molecules are 17% off, and 5 of the 5 that are clearly not zero have the right sign. The other methods' mean errors are PBE0-D3(BJ) 11.1% on 14, r²SCAN-D4 15.0% on 14, B2GP-PLYP-D3(BJ) 5.4% on 14, CCSD(T) 1.2% on 14.", "On 16 measured thresholds of dissociative ionisation (of halomethanes, three hydrides and three carbonyls), ωB97M-V is off by a mean of 0.25 eV (2.1%), which passes the limit of 3% that was set beforehand, as do its trends. It had no case like this one, so this counts as unchecked.", "Vertical affinities and the other thresholds have no check of their own."], "check_of_the_search": "120 of these molecules, of up to 25 atoms, were drawn at random and calculated again from other starts, with twice the search. Of 63 main-group ones, 59 kept their ionisation energies and adiabatic affinity within 0.05 eV (about 0.5% of an ionisation energy), and in 1 a value changed by over 0.2 eV or only one search found the ion. Of 57 with a transition metal, 54 kept their ionisation energies and adiabatic affinity within 0.05 eV (about 0.5% of an ionisation energy), and in none a value changed by over 0.2 eV or only one search found the ion.", "check_in_a_second_code": "Psi4 1.11 repeated ωB97M-V's single points for 56 small molecules drawn at random, from its own first guess and with no search for the electronic state. Of 99 adiabatic ionisation energies and affinities, 88 agree within 0.02 eV (about 0.2% of an ionisation energy, or 1% of an affinity), and 9 differ by over 0.1 eV. In 8 of those Psi4's total energies are the higher, as they would be if it stopped in a higher state. The median difference is 0.3 meV. ", "doubts": ["Some of these results are doubtful; see the notes after them."], "ionisation": {"vertical_ionisation_energy": {"eV": {"ωB97M-V": 6.0, "PBE0-D3(BJ)": 5.81, "r²SCAN-D4": 5.59, "B2GP-PLYP-D3(BJ)": 5.48}, "agreement": "They agree on its sign, and span 0.52 eV (9% of ωB97M-V's).", "of_which_eV": {"spin–orbit": 0.0}}, "adiabatic_ionisation_energy": {"eV": {"ωB97M-V": 5.76, "PBE0-D3(BJ)": 5.6, "r²SCAN-D4": 5.4, "B2GP-PLYP-D3(BJ)": 5.3}, "agreement": "They agree on its sign, and span 0.46 eV (8% of ωB97M-V's).", "of_which_eV": {"zero-point": 0.08, "spin–orbit": 0.0}}, "the_ion's_relaxation_from_the_neutral's_structure_in_ωB97M-V_eV": -0.33, "the_orbital_that_is_emptied_in_ωB97M-V": {"percent_on": {"Ti 3d": 78, "Ti 4s": 16}, "rms_radius_Å": 1.3, "without_that_electron_it_is_a": "singlet"}}, "attachment": {"adiabatic_electron_affinity": {"eV": {"ωB97M-V": 0.04, "PBE0-D3(BJ)": 0.08, "r²SCAN-D4": 0.01, "B2GP-PLYP-D3(BJ)": -0.04}, "agreement": "They leave its sign open, as one is within 0.05 eV of zero, and span 0.12 eV.", "of_which_eV": {"zero-point": 0.13, "spin–orbit": 0.0}}, "anion's_vertical_detachment_energy": {"eV": {"ωB97M-V": 0.51, "PBE0-D3(BJ)": 0.54, "r²SCAN-D4": 0.48, "B2GP-PLYP-D3(BJ)": 0.47}, "agreement": "They agree on its sign, and span 0.07 eV (14% of ωB97M-V's).", "of_which_eV": {"spin–orbit": 0.0}}, "the_extra_electron's_orbital_in_the_relaxed_anion_in_ωB97M-V": {"percent_on": {"Ti 3d": 74, "Ti 4s": 13, "beyond the free atoms' filled and partly filled shells": 7}, "rms_radius_Å": 1.6, "without_that_electron_it_is_a": "doublet"}, "notes": ["At the neutral's structure, Ti(NMe2)3⁻ isn't bound in these calculations, so no vertical affinity is given."]}, "breaking": {"a_threshold_is": "The least energy that an electron has to bring, for two parts at rest in their lowest forms. An ion can appear later than that, since no barrier or rate of breaking is calculated, and attachment happens only at the molecule's resonances, which aren't calculated either. A negative threshold means that the step gives out energy. To break a bond into neutrals or an ion pair, an electron usually has to excite the molecule first, which can take several eV more than the energy given. Only the breaks that are listed were calculated, and another, such as one within a ligand or the loss of H2 or HX, may need less.", "breaks": [{"parts": [{"species": "Ti(NMe2)2", "name": "bis(dimethylamido)titanium", "spins": {"Ti(NMe2)2": "triplet", "Ti(NMe2)2⁺": "doublet", "Ti(NMe2)2⁻": "doublet"}, "in_ωB97M-V_eV": {"adiabatic ionisation energy": 5.7, "adiabatic electron affinity": 0.4}}, {"species": "NMe2", "name": "dimethylaminyl radical", "spins": {"NMe2": "doublet", "NMe2⁺": "singlet", "NMe2⁻": "singlet"}, "in_ωB97M-V_eV": {"adiabatic ionisation energy, to NMe2⁺ (rearranged)": 5.76, "adiabatic electron affinity": 0.47}, "notes": ["NMe2⁺ has 1 stretched or broken C–H bond (1.97 Å) and 1 new N–H contact at a bonding distance (1.02 Å).", "In the search's def2-SVP, the lowest form with the neutral's bonds is a triplet 3.2 eV higher, which may not be a minimum."]}], "thresholds": [{"bond dissociation energy at 0 K": "Ti(NMe2)3 → Ti(NMe2)2 + NMe2", "eV": {"ωB97M-V": 3.57, "PBE0-D3(BJ)": 3.43, "r²SCAN-D4": 3.41, "B2GP-PLYP-D3(BJ)": 3.66}, "agreement": "They agree on its sign, and span 0.25 eV (7% of ωB97M-V's).", "of_which_eV": {"zero-point": -0.14, "spin–orbit": 0.0}}, {"dissociative ionisation": "e⁻ + Ti(NMe2)3 → Ti(NMe2)2⁺ + NMe2 + 2 e⁻", "eV": {"ωB97M-V": 9.27, "PBE0-D3(BJ)": 9.16, "r²SCAN-D4": 9.18, "B2GP-PLYP-D3(BJ)": 9.32}, "agreement": "They agree on its sign, and span 0.16 eV (2% of ωB97M-V's).", "of_which_eV": {"zero-point": -0.11, "spin–orbit": 0.0}, "dissociation_energy_of_Ti(NMe2)3⁺_into_these_in_ωB97M-V_eV": 3.51}, {"dissociative ionisation": "e⁻ + Ti(NMe2)3 → Ti(NMe2)2 + NMe2⁺ (rearranged) + 2 e⁻", "eV": {"ωB97M-V": 9.32, "PBE0-D3(BJ)": 9.32, "r²SCAN-D4": 9.4, "B2GP-PLYP-D3(BJ)": 9.39}, "agreement": "They agree on its sign, and span 0.08 eV (1% of ωB97M-V's).", "of_which_eV": {"zero-point": 0.01, "spin–orbit": 0.0}, "dissociation_energy_of_Ti(NMe2)3⁺_into_these_in_ωB97M-V_eV": 3.57}, {"dissociative attachment": "e⁻ + Ti(NMe2)3 → Ti(NMe2)2⁻ + NMe2", "eV": {"ωB97M-V": 3.17, "PBE0-D3(BJ)": 3.19, "r²SCAN-D4": 3.22, "B2GP-PLYP-D3(BJ)": 3.49}, "agreement": "They agree on its sign, and span 0.32 eV (10% of ωB97M-V's).", "of_which_eV": {"zero-point": -0.18, "spin–orbit": 0.0}, "dissociation_energy_of_Ti(NMe2)3⁻_into_these_in_ωB97M-V_eV": 3.21}, {"dissociative attachment": "e⁻ + Ti(NMe2)3 → Ti(NMe2)2 + NMe2⁻", "eV": {"ωB97M-V": 3.1, "PBE0-D3(BJ)": 3.04, "r²SCAN-D4": 3.01, "B2GP-PLYP-D3(BJ)": 3.2}, "agreement": "They agree on its sign, and span 0.19 eV (6% of ωB97M-V's).", "of_which_eV": {"zero-point": -0.22, "spin–orbit": 0.0}, "dissociation_energy_of_Ti(NMe2)3⁻_into_these_in_ωB97M-V_eV": 3.14}, {"ion pair": "e⁻ + Ti(NMe2)3 → Ti(NMe2)2⁺ + NMe2⁻ + e⁻", "eV": {"ωB97M-V": 8.8, "PBE0-D3(BJ)": 8.77, "r²SCAN-D4": 8.78, "B2GP-PLYP-D3(BJ)": 8.86}, "agreement": "They agree on its sign, and span 0.09 eV (1% of ωB97M-V's).", "of_which_eV": {"zero-point": -0.18, "spin–orbit": 0.0}}]}], "notes": ["In ωB97M-V the lowest dissociative ionisation here is e⁻ + Ti(NMe2)3 → Ti(NMe2)2⁺ + NMe2 + 2 e⁻, at 9.27 eV. It's the lowest in the other methods too.", "In ωB97M-V the lowest dissociative attachment here is e⁻ + Ti(NMe2)3 → Ti(NMe2)2 + NMe2⁻, at 3.10 eV. It's the lowest in the other methods too."]}, "structures": [{"species": "Ti(NMe2)3", "spin": "doublet", "⟨S²⟩_in_ωB97M-V": 0.75, "in_ωB97X-D3(BJ)": {"parts": [{"part": "Ti", "count": 1, "Hirshfeld_charge_e": 0.45, "Hirshfeld_spin": 0.98}, {"part": "NMe2", "count": 3, "distances_Å": {"Ti–N": 1.915}, "Hirshfeld_charge_e": -0.15, "Hirshfeld_spin": 0.01}], "angles_degrees": {"N–Ti–N": [120]}, "zero_point_energy_eV": 6.689, "atoms_Å": "Ti 0.000 0.000 0.000; C 2.478 1.641 0.068; N 1.030 1.614 0.055; C 0.443 2.937 0.088; H 2.887 0.618 0.075; H 2.892 2.165 -0.818; H 2.868 2.156 0.968; H 0.714 3.489 1.011; H -0.657 2.877 0.044; H 0.772 3.551 -0.773; C -2.799 -0.976 0.212; N -1.809 -0.004 0.628; C -2.334 0.964 1.569; H -2.373 -1.673 -0.528; H -3.674 -0.489 -0.263; H -3.176 -1.576 1.064; H -2.724 0.474 2.483; H -1.545 1.665 1.887; H -3.162 1.560 1.135; C 1.910 -1.635 -1.587; N 0.780 -1.611 -0.682; C 0.304 -2.936 -0.344; H 1.663 -2.152 -2.535; H 2.785 -2.153 -1.146; H 2.223 -0.610 -1.848; H -0.533 -2.878 0.371; H -0.050 -3.491 -1.236; H 1.098 -3.545 0.131"}}, {"species": "Ti(NMe2)3⁺", "spin": "singlet", "spins_relaxed": ["singlet", "triplet"], "starts_relaxed": {"by the learned potential": 32, "by DFT": 3}, "in_ωB97X-D3(BJ)": {"parts": [{"part": "Ti", "count": 1, "Hirshfeld_charge_e": 0.71}, {"part": "NMe2", "count": 3, "distances_Å": {"Ti–N": 1.834}, "Hirshfeld_charge_e": 0.1}], "angles_degrees": {"N–Ti–N": [113]}, "zero_point_energy_eV": 6.772, "atoms_Å": "Ti 0.000 0.000 0.000; C -2.307 1.379 -0.396; N -1.292 1.139 0.630; C -1.538 1.829 1.886; H -2.045 0.863 -1.340; H -2.389 2.455 -0.620; H -3.297 1.008 -0.081; H -2.517 1.532 2.299; H -0.765 1.573 2.621; H -1.545 2.923 1.738; C 1.974 -1.526 1.745; N 1.334 -0.333 1.214; C 1.848 0.920 1.766; H 1.514 -2.428 1.321; H 3.053 -1.530 1.512; H 1.858 -1.564 2.841; H 1.355 1.792 1.295; H 2.931 1.014 1.580; H 1.669 0.987 2.853; C 0.406 -2.362 -1.278; N -0.678 -1.518 -0.774; C -2.008 -2.066 -0.987; H 1.389 -1.876 -1.126; H 0.435 -3.335 -0.760; H 0.291 -2.540 -2.360; H -2.094 -3.054 -0.507; H -2.768 -1.406 -0.550; H -2.216 -2.186 -2.064"}}, {"species": "Ti(NMe2)3⁻", "spin": "triplet", "⟨S²⟩_in_ωB97M-V": 2.01, "spins_relaxed": ["singlet", "triplet"], "electronic_energies_of_other_low_spins_over_this_one_eV": {"singlet": {"ωB97M-V": 0.08, "PBE0-D3(BJ)": 0.21, "r²SCAN-D4": 0.1, "B2GP-PLYP-D3(BJ)": 0.21, "note": "This is a mixture of spins (⟨S²⟩ is 0.43 in ωB97M-V), so the pure singlet's gap may differ much."}}, "starts_relaxed": {"by the learned potential": 56, "by DFT": 4}, "in_ωB97X-D3(BJ)": {"parts": [{"part": "Ti", "count": 1, "Hirshfeld_charge_e": 0.18, "Hirshfeld_spin": 1.78}, {"part": "NMe2", "count": 2, "distances_Å": {"Ti–N": 2.0}, "Hirshfeld_charge_e": -0.38, "Hirshfeld_spin": 0.06}, {"part": "NMe2", "count": 1, "distances_Å": {"Ti–N": 2.007}, "Hirshfeld_charge_e": -0.42, "Hirshfeld_spin": 0.11}], "angles_degrees": {"N–Ti–N": [108, 127]}, "zero_point_energy_eV": 6.555, "atoms_Å": "Ti 0.000 0.000 0.000; C 2.291 2.048 0.350; N 0.884 1.770 0.294; C 0.101 2.961 0.505; H 2.878 1.126 0.202; H 2.624 2.774 -0.431; H 2.606 2.482 1.330; H 0.318 3.443 1.489; H -0.976 2.719 0.494; H 0.278 3.743 -0.271; C -3.023 -0.035 0.682; N -1.659 -0.073 1.127; C -1.576 -0.171 2.559; H -3.066 0.039 -0.419; H -3.594 0.833 1.095; H -3.604 -0.946 0.974; H -2.064 -1.092 2.963; H -0.519 -0.196 2.880; H -2.058 0.690 3.085; C 2.282 -2.073 -0.059; N 0.878 -1.796 0.057; C 0.114 -3.004 0.238; H 2.526 -2.730 -0.928; H 2.697 -2.586 0.843; H 2.857 -1.140 -0.191; H -0.956 -2.765 0.355; H 0.211 -3.712 -0.618; H 0.427 -3.571 1.148"}}], "notes_on_the_results": {"doubts": ["The singlet of Ti(NMe2)3⁻ lies too close to its triplet to be sure of its spin.", "In the reference determinant of B2GP-PLYP-D3(BJ), Ti(NMe2)2⁻ is a mixture of spins (⟨S²⟩ is 1.41, against 0.75 for a pure doublet), which makes B2GP-PLYP-D3(BJ) less sure."]}, "run_times": ["ωB97X-D3(BJ) relaxations of a neutral species, with its vibrations, and its single points in four functionals and with spin–orbit coupling, and its ions at that structure, its Hartree–Fock orbitals and its dipole in small fields, in PySCF (28 atoms): 2,725 s on 16 vCPUs (AMD EPYC).", "search over the ions' shapes, conformers and spins, with the learned potential OrbMol-v2, 3 runs (9 to 28 atoms): 76 to 247 s each on 4 vCPUs (AMD EPYC, Intel Xeon).", "ωB97X-D3(BJ) relaxations of a cation, with its vibrations, and its single points in four functionals and with spin–orbit coupling, in PySCF (28 atoms): 1,935 s on 16 vCPUs (AMD EPYC).", "ωB97X-D3(BJ) relaxations of an anion, with its vibrations, and its single points in four functionals and with spin–orbit coupling, in PySCF (28 atoms): 4,693 s on 16 vCPUs (AMD EPYC).", "ωB97X-D3(BJ) relaxations of a neutral species, with its vibrations, and its single points in four functionals and with spin–orbit coupling, and its ions at that structure, its Hartree–Fock orbitals and its dipole in small fields, in PySCF (19 atoms): 2,494 s on 8 vCPUs (AMD EPYC).", "ωB97X-D3(BJ) relaxations of a cation, with its vibrations, and its single points in four functionals and with spin–orbit coupling, in PySCF (19 atoms): 992 s on 8 vCPUs (AMD EPYC).", "ωB97X-D3(BJ) relaxations of an anion, with its vibrations, and its single points in four functionals and with spin–orbit coupling, in PySCF (19 atoms): 2,340 s on 8 vCPUs (AMD EPYC).", "ωB97X-D3(BJ) relaxations of a neutral species, with its vibrations, and its single points in four functionals and with spin–orbit coupling, and its ions at that structure, its Hartree–Fock orbitals and its dipole in small fields, in PySCF (9 atoms): 333 s on 4 vCPUs (AMD EPYC).", "ωB97X-D3(BJ) relaxations of a cation, with its vibrations, and its single points in four functionals and with spin–orbit coupling, in PySCF (9 atoms): 185 s on 4 vCPUs (Intel Xeon).", "ωB97X-D3(BJ) relaxations of an anion, with its vibrations, and its single points in four functionals and with spin–orbit coupling, in PySCF (9 atoms): 236 s on 4 vCPUs (AMD EPYC)."]}